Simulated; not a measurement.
{"formula": "Dy3Ir3Ga8", "space_group": "Immm", "property": "Mössbauer parameters", "of": {"nucleus": "193Ir"}, "method": {"name": "r²SCAN", "program": "our DFT code", "known_error": "These runs use's own PAW data, which differ from the ground state's."}, "notes": ["Spin–orbit coupling is left out, which can move the gradients at and beside Ir. In our tests it moved some heavy elements' by next to nothing, and Bi's in Bi₂Se₃ by over half.", "The remaining notes are on the crystal's structure and ground state.", "Dy is calculated as trivalent, with its 4f electrons held in the core, so their moment and levels are left out. Its PAW file is pslibrary's, regenerated with an added f projector that was set by agreement with VASP.", "The ground state's values with spin–orbit coupling are our DFT code's without it, plus the changes that VASP finds in r²SCAN, since our DFT code can't add it with our PAW files that hold 4f electrons in the core."], "structure": {"cell": {"a": 4.165, "b": 9.759, "c": 12.28}, "sites": [["Dy", "2a", 0, 0, 0], ["Dy", "4i", 0, 0, 0.3307], ["Ir", "2d", 0.5, 0, 0.5], ["Ir", "4h", 0, 0.222, 0.5], ["Ga", "8l", 0, 0.2843, 0.1231], ["Ga", "8l", 0, 0.3704, 0.3299]], "relaxed_in": "r²SCAN", "starting_structure": "a calculated one from the Materials Project"}, "values": {"sites": {"Ir1": {"isomer_shift_mm_per_s": 0.05, "quadrupole_splitting_mm_per_s": -1.25, "Vzz_1e21_V_per_m2": -8.09, "asymmetry": 0.08, "Vzz_axis": "along b"}, "Ir2": {"isomer_shift_mm_per_s": -0.35, "quadrupole_splitting_mm_per_s": -1.0, "Vzz_1e21_V_per_m2": -6.48, "asymmetry": 0.16, "Vzz_axis": "along c"}}, "mean_isomer_shift_mm_per_s": -0.22}, "ground_state": {"method": "r²SCAN", "program": "our DFT code", "energy_above_hull_meV_per_atom": 57, "magnetic_order_without_4f_moments": "none"}, "notes_on_the_results": {"notes": ["The parameters are for atoms at rest. Velocities are for the γ ray of 73 keV. The splitting has the sign of eQVzz, for the ground level's tabulated quadrupole moment Q of +751 mb (Stone, IAEA, INDC(NDS)-0833, 2021). A site's number counts its element's sites in the structure's order.", "By Löwdin's projections in our DFT code, Ir1's d orbitals hold 8.04 electrons, and dxy + dx²−y² − (dxz + dyz)/2 − dz² is +0.10, with z along the axis of Vzz; Ir2's d orbitals hold 8.07 electrons, and dxy + dx²−y² − (dxz + dyz)/2 − dz² is −0.02, with z along the axis of Vzz. These counts move charge from anions to cations, so they compare only between sites with like neighbours, and to about 0.03 electron. A positive imbalance makes Vzz more positive, but uneven p orbitals, which aren't counted, often outweigh it.", "The isomer shift is against Ir metal, from the density at the nucleus by a straight line that is fitted to the measured shifts of 7 sites. So few sites make the known error itself unsure, and five of them are complex ions, which we calculated in salts of our own choice. Any hyperfine field from the 4f moments of Dy is left out."]}, "run_times": {"this_property": ["Our DFT code, r²SCAN single point with electric field gradients (14 atoms, 768 k-points): 84 s on 4 vCPUs (Intel Xeon).", "Our DFT code, r²SCAN single point with electric field gradients on a coarser k-mesh as a check (14 atoms, 375 k-points): 15 s on 4 vCPUs (AMD EPYC).", "Our DFT code, r²SCAN single point (14 atoms, 375 k-points): 21 s on 16 vCPUs (AMD EPYC).", "Together these used 12 vCPU-minutes."]}}